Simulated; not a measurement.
{"formula": "Ba3Al4O9", "space_group": "P-1", "property": "point defect", "of": {"defect": "interstitial Ba"}, "method": {"name": "HSE06 supercell at one k-point, with the atoms held where r²SCAN left them after a search in PBEsol, and corrected for its size", "program": "VASP 6.6.1, with our DFT code for the band gap and the permittivities, and pydefect 0.10.1 for the correction", "known_error": "This sort of defect wasn't checked systematically, but donors' levels deeper than 0.1 eV were 0.3 eV from measured ones on average, and anion vacancies' 0.5 eV."}, "notes": ["Charges from +2 to −2 were calculated, in a supercell of 96 atoms whose images lie 12.1 Å apart. There, at one mean-value k-point, away from Γ, VASP relaxed 14 defect structures with PBEsol, and then, with r²SCAN, the best at each charge that the defect held. A relaxation stops, often at its first step in the second functional, once it is predicted to gain under 4 meV more in the first or 8 meV in the second, and that gain is counted. One that runs out of steps may have up to 50 meV left. The size correction (after Kumagai and Oba) uses a static permittivity of 8.7 to 10.1 by axis.", "Only its likeliest places were calculated, so a lower one may have been missed. Only the nearest neighbours are listed, so longer bonds may be left out.", "The remaining notes are on the crystal's structure and ground state.", "The gap in r²SCAN is typically 20 to 30% too narrow, by our tests."], "caution": "Some of these results are doubtful; see the notes after them.", "values": {"host_band_gap_eV": 5.42, "stable_charges": [2, 1, 0], "further_charges_may_be_stable": true, "transition_levels": [{"charges": "+2/+1", "above_valence_band_eV": 4.7, "below_conduction_band_eV": 0.72}, {"charges": "+1/0", "above_valence_band_eV": null, "below_conduction_band_eV": null}]}, "structure": {"cell": {"a": 6.934, "b": 8.154, "c": 9.764, "alpha": 85.05, "beta": 73.61, "gamma": 73.7}, "sites": [["Ba", "2i", 0.0485, 0.0545, 0.1945], ["Ba", "2i", 0.1764, 0.5607, 0.1523], ["Ba", "2i", 0.3032, 0.2176, 0.4627], ["Al", "2i", 0.2607, 0.7221, 0.433], ["Al", "2i", 0.3338, 0.5581, 0.7323], ["Al", "2i", 0.414, 0.1848, 0.8057], ["Al", "2i", 0.4339, 0.8225, 0.9112], ["O", "2i", 0.0386, 0.7902, 0.371], ["O", "2i", 0.2044, 0.6995, 0.6196], ["O", "2i", 0.2317, 0.382, 0.7913], ["O", "2i", 0.2809, 0.0292, 0.8796], ["O", "2i", 0.2953, 0.6813, 0.8825], ["O", "2i", 0.3101, 0.2308, 0.1939], ["O", "2i", 0.3985, 0.5183, 0.3546], ["O", "2i", 0.4162, 0.7982, 0.0947], ["O", "2i", 0.4236, 0.8656, 0.3731]], "relaxed_in": "r²SCAN", "starting_structure": "a guess, made by putting other elements into another crystal's structure, and relaxing or resizing it with learned potentials"}, "ground_state": {"method": "r²SCAN", "program": "our DFT code", "energy_above_hull_meV_per_atom": 0, "magnetic_order": "none"}, "notes_on_the_results": {"notes": ["VASP then ran HSE06 on three of the defect's structures and on the perfect cell, with the atoms held. Those are the states that were stable in r²SCAN or might become so, and the hybrid hasn't tested any other charge. The valence-band top is the perfect cell's highest level, moved by r²SCAN's step from its k-point to the true top, and the gap of 5.4 eV is HSE06's by our DFT code.", "As the Fermi level rises through the gap, the defect's charge goes from +2 to +1, then 0. (+2/+1) lies 4.70 eV above the valence-band top and 0.72 eV below the conduction-band bottom. (+1/0) isn't settled: at a charge of 0, a further electron may well be held like the one before it, but this method can't show by how much. It isn't known whether the defect can turn negative.", "Counting from the valence-band top, the study from r²SCAN's energies, in the same gap, has (+2/+1) at 4.31 eV; (+1/0) not settled. That study's energy at a charge of +1 isn't plain r²SCAN's, whose self-interaction tends to spread a carrier. The trapped electron's energy is taken from its orbital, as calculated in the same structure without that carrier. Not all of that study's levels are settled.", "At a charge of +2, it has 7 O at 2.62 to 2.92 Å and 2 Al at 2.97 to 3.11 Å. At a charge of +1, with one unpaired electron and 56% of the atoms' spin on two Ba, it has 7 O at 2.63 to 2.95 Å and 2 Al at 2.97 to 3.10 Å, and one Ba atom has moved 0.8 Å away from it.", "With self-interaction taken out, the study in r²SCAN traps an electron 1.11 eV from the conduction-band bottom, at a charge of +1. Methods can differ by half an eV or more on such a carrier, even on one structure.", "HSE06 often makes so wide a gap too narrow, by a few tenths of an eV or, in the widest, by over 2 eV, so levels may lie further from one edge or both than is given, and one just inside the true gap may be missed."]}, "run_times": {"this_property": ["Our DFT code, r²SCAN single point (32 atoms, 24 k-points): 9 s on 16 vCPUs (AMD EPYC).", "Our DFT code, HSE06 single point with band energies (32 atoms, 12 k-points, bands at 1 k-point): 2.8 min on 16 vCPUs (AMD EPYC).", "Our DFT code, r²SCAN single point with band energies (32 atoms, 48 k-points, bands at 4 k-points): 15 s on 16 vCPUs (AMD EPYC).", "Our DFT code, r²SCAN DFPT Γ-point phonons, permittivity and Born charges with their ground state (32 atoms, 24 k-points, further k-points of its own for the field's response): 89 s on 16 vCPUs (AMD EPYC).", "pydefect, finite-size charge corrections, 26 runs: 2 to 7 s each on 4 vCPUs, summing to 77 s.", "Its runs, timed or not, include those on the perfect crystal, and the semilocal search for the defect's structures."]}}